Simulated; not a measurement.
{"formula": "La3NpO6Cl3", "space_group": "P6_3/m", "property": "relaxed structure and formation energy", "method": {"name": "r²SCAN", "program": "dft", "known_error": "On compounds of Pa to Cm in our tests, with or without rVV10, it missed over 50 measured formation enthalpies by 0.07 to 0.08 eV per atom and 147 volumes by 2.2% on average."}, "notes": ["A learned potential took the relaxation's first steps, and DFT finished it. No distortion of lower symmetry was looked for, except any that an order of spins or orbitals brings, so the crystal may be unstable against one.", "The values with spin–orbit coupling rest on a further run, with no atom moved and the spins started along c. All the others leave it out. With Pa to Cm we haven't tested the coupling's effect on the formation energy against measurement, and it can differ much between functionals and between programs.", "The hull is built from a list of measured and predicted phases of these elements, in the same method. Most of those were relaxed by a learned potential and then loosely by DFT, which in a few left the potential's cell as it was.", "In our tests the cohesive energies of Th to Cm missed by up to 1 eV per atom.", "Our list of phases has no other structure of this formula, so none was compared.", "A partly filled 5f shell has several states in r²SCAN, and a calculation can end in one that is up to 0.1 eV per atom above the lowest, with another gap and another ranking of the magnetic orders.", "The moments on neptunium are the spins alone, without the orbital moment, which opposes the spin and is usually as large or larger. The real moments on neptunium, and their order, may be quite different, or they may vanish.", "Neptunium has no stable isotope, so this crystal is radioactive.", "r²SCAN can choose the wrong magnetic order, or give one to a crystal that really has none."], "caution": "Some of these results are doubtful; see the notes after them.", "structure": {"cell": {"a": 9.546, "c": 5.602}, "sites": [["La", "6h", 0.4036, 0.0899, 0.25], ["Np", "2c", "1/3", "2/3", 0.25], ["O", "12i", 0.1547, 0.5196, 0.0089], ["Cl", "6h", 0.0542, 0.809, 0.25]], "relaxed_in": "r²SCAN", "before_relaxation": {"source": "a guess, made by putting other elements into another crystal's structure, and relaxing or resizing it with learned potentials", "space_group": "P6_3/m", "cell": {"a": 9.545, "c": 5.607}, "sites": [["La", "6h", 0.4042, 0.0888, 0.25], ["Np", "2c", "1/3", "2/3", 0.25], ["O", "12i", 0.1541, 0.5198, 0.009], ["Cl", "6h", 0.0542, 0.8076, 0.25]]}}, "values": {"formation_energy_eV_per_atom": -3.357, "energy_above_hull_meV_per_atom": 0, "cohesive_energy_eV_per_atom": 6.21, "band_gap_eV": 1.37, "gap_is_direct": false, "least_direct_gap_eV": 1.42, "density_g_per_cm3": 6.43, "volume_Å3_per_atom": 17.01, "magnetic_order": "antiferromagnetic", "kind_of_order_is_decided_in_this_method": false, "net_moment_μB_per_formula_unit": 0.0, "formation_energy_with_spin_orbit_eV_per_atom": -3.38, "band_gap_with_spin_orbit_eV": 1.29, "dimensions_of_bonding": 3, "is_polar": false, "nearest_neighbours_Å": {"Np–O": 2.08, "La–O": 2.45, "La–Cl": 3.05}, "neighbours": {"La": "6 O (2 at 2.45, 2 at 2.56 and 2 at 2.71 Å) and 4 Cl (1 at 3.05, 1 at 3.06 and 2 at 3.12 Å)", "Np": "6 O at 2.08 Å [NpO₆ trigonal prism]", "O": "1 Np at 2.08 Å and 3 La (1 at 2.45, 1 at 2.56 and 1 at 2.71 Å)", "Cl": "4 La (1 at 3.05, 1 at 3.06 and 2 at 3.12 Å)"}, "shortest_distances_of_other_pairs_Å": {"La–Np": 3.7}, "lowest_mixture_of_other_formulas": [{"formula": "LaOCl", "space_group": "P4/nmm", "share_of_atoms": 0.692, "formation_energy_eV_per_atom": -3.51, "structure_is_from": "the Materials Project"}, {"formula": "NpO3", "space_group": "I4/mcm", "share_of_atoms": 0.308, "formation_energy_eV_per_atom": -2.971, "structure_is_by_analogy": true}], "energy_above_that_mixture_meV_per_atom": -12}, "notes_on_the_results": {"notes": ["Through its 6 O and 4 Cl, La shares faces with 4 La, edges with 4 La and 3 Np, and corners with 4 La. Through its 6 O, Np shares edges with 9 La.", "The formation energy is relative to double hcp La, α-Np, O₂ molecules and Cl₂ molecules.", "The relaxed crystal is itself among the listed phases, one built by analogy with a form of La₃UO₆Cl₃.", "The magnetic order is undecided, since the lowest states are too close to rank with confidence.", "The band gap is indirect, from H to A. The least direct gap lies at H. r²SCAN puts the filled 5f levels of neptunium too high and the empty ones too low, so the real gap may be much wider than r²SCAN's, as it was by 1.5 to 2 eV in our tests of three dioxides."]}, "run_times": {"relaxation_and_ground_state": ["The learned potential PET-OMat, first guess at the structure, which DFT may not use (26 atoms): 6 s on 4 vCPUs (AMD EPYC).", "r²SCAN single point, 4 runs (26 atoms, 36 k-points): from 15 s (light settings) to 3.9 min (spin-polarised, light settings) on 4 vCPUs, summing to 7.1 min.", "r²SCAN single point, 13 runs (spin-polarised): from 77 s (26 atoms, 4×4×4 k-mesh, light settings) to 11 min (52 atoms, 32 k-points, light settings) on 16 vCPUs, summing to 55 min.", "r²SCAN relaxation, 3 runs (26 atoms, 36 k-points, spin-polarised): from 3.0 min to 4.8 min (both of those: 2 steps) on 16 vCPUs (Intel Xeon), summing to 13 min.", "r²SCAN single point with band energies, 3 runs (26 atoms, spin-polarised): from 2.6 min (16 k-points, bands at 10 k-points) to 8.1 min (112 k-points, bands at 26 k-points) on 16 vCPUs, summing to 14 min.", "r²SCAN+SOC single point with band energies (26 atoms, 16 k-points, bands at 10 k-points): 8.4 min on 16 vCPUs (Intel Xeon).", "Together these used 24 vCPU-hours."]}}